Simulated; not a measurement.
{"molecule": "CH2OMe", "what": "The cross section and rate for the ionisation of methoxymethyl radical by electrons, with its polarisability, in the gas", "formula": "C2H5O", "smiles": "[CH2]OC", "about": "Each species is calculated as one molecule in vacuum, in its lowest form found. Molecules are chosen to fill series, and some have never been made.", "series": ["The ions of the methyl radicals CH2X, in the gas"], "method": {"structure": "The lowest form found of the neutral, a doublet, from starts that the learned potential OrbMol-v2 proposed. It was relaxed in ωB97X-D3(BJ), in PySCF.", "cross_section": "The binary-encounter-Bethe (BEB) model of Kim and Rudd (Phys. Rev. A 50, 3954), a formula with no fitted constant, on the binding and kinetic energies of Hartree–Fock orbitals from PySCF 2.15.1. Those are in def2-TZVP. The level with the largest share (100%) of the orbital that ωB97X-D3(BJ)'s ion lacks is moved to ωB97M-V's vertical ionisation energy, as is any that lies above that, and the others keep Hartree–Fock's energies, which are often too deep. The rates depend strongly on those levels, so they're rougher than the peak. It's the total over all the ions that a collision gives, but leaves out excitation followed by autoionisation. Orbitals of like energies are listed together.", "on_G₀W₀'s_levels": "The same sum, on ωB97X-D3(BJ)'s orbitals in that basis, with their binding energies from PySCF's G₀W₀ (density-fitted, by analytic continuation), and with no level moved. Each estimates a band of the photoelectron spectrum, without spin–orbit coupling, though beyond about 20 eV a real band often breaks up into satellites. Levels that DFT puts deeper than 40 eV only keep DFT's energies, and are marked so. A level's make-up is Löwdin's, in the free atoms' orbitals. Each spin has levels of its own, which only roughly stand for the ion's multiplets.", "dipole_and_polarisability": "ωB97M-V without its VV10 term, in PySCF, with all electrons in x2c-TZVPPall and diffuse functions. The polarisability is the electronic part alone, from the dipole in small static fields."}, "checks_against_measurements": ["On 13 measured peak cross sections of main-group molecules (etchants, CO2 and halides of Si, Ga, Ge and Sn), BEB on Hartree–Fock's levels is off by a mean of 1.54 Å² (20.6%), and it misses the limits that were set beforehand (20% in values, 50% in their differences, and 85% of those with the right sign). Its mean signed error is -9.8%, and its largest is 3.71 Å². Its differences between related molecules are 38% off, and 10 of the 11 that are clearly not zero have the right sign. On those 13, BEB on G₀W₀'s levels is off by 22.7%, and misses the limits too. On 7 more (alcohols, oxides of nitrogen and C2H2), which are too few to judge, the two are off by 12.5% and 20.6%, or 16.1% and 19.5% with a rough value for SiMe4.", "The rates, and the cross sections away from the peak, aren't checked.", "On 240 measured photoelectron bands up to 20 eV, of 50 small closed-shell molecules with no metal (matched in order), G₀W₀ is off by a mean of 0.24 eV (1.6%) and at most 1.0 eV, which passes the limit of 3% that was set beforehand. On 58 measured first bands of closed shells, many with heavy atoms, G₀W₀ is off by a mean of 0.15 eV (1.3%) and at most 0.5 eV, which passes the limit of 3% that was set beforehand. Radicals' aren't checked.", "On 16 measured polarisabilities (of hydrides, halides, three metallocenes and OsO4), ωB97M-V is off by a mean of 0.31 Å³ (3.6%), which passes the limit of 6% that was set beforehand, as do its trends. It had no case like this one, so this counts as unchecked."], "vertical_ionisation_energy_eV": {"ωB97M-V": 7.6, "PBE0-D3(BJ)": 7.77, "r²SCAN-D4": 7.79, "B2GP-PLYP-D3(BJ)": 7.6, "CCSD(T)": 7.54}, "Hartree–Fock_orbitals_[binding_eV,kinetic_eV,electrons]": [[8.9, 45.7, 1, "moved to the ionisation energy"], [12.6, 49.9, 1], [13.5, 49.8, 2], [14.1, 39.6, 1], [14.8, 33.0, 2], [17.0, 35.0, 1], [17.7, 41.9, 2], [18.2, 35.8, 2], [18.2, 41.7, 1], [22.3, 41.8, 1], [23.7, 42.8, 1], [26.1, 42.0, 1], [26.7, 42.5, 1], [38.0, 68.9, 2], [306.7, 436.0, 4], [559.9, 794.4, 2]], "BEB_cross_section_Å²": {"8 eV": 0.0381, "10 eV": 0.242, "12 eV": 0.428, "15 eV": 0.83, "20 eV": 2.03, "30 eV": 4.21, "50 eV": 6.25, "70 eV": 6.83, "100 eV": 6.81, "200 eV": 5.59, "500 eV": 3.36, "1000 eV": 2.06}, "its_peak": {"eV": 82, "Å²": 6.89}, "BEB_rate_coefficient_for_Maxwellian_electrons_m³_per_s": {"kT = 2 eV": {"value": 2.6e-16, "with_the_methods'_highest_and_lowest_ionisation_energies": [2.3e-16, 2.7e-16]}, "kT = 3 eV": {"value": 1.5e-15, "with_the_methods'_highest_and_lowest_ionisation_energies": [1.4e-15, 1.5e-15]}, "kT = 5 eV": {"value": 8.3e-15, "with_the_methods'_highest_and_lowest_ionisation_energies": [8e-15, 8.5e-15]}, "kT = 10 eV": {"value": 4.3e-14, "with_the_methods'_highest_and_lowest_ionisation_energies": [4.2e-14, 4.3e-14]}}, "on_G₀W₀'s_levels": {"G₀W₀_levels_[binding_eV,kinetic_eV,electrons,make-up]": [[7.7, 45.9, 1, "68% C 2p, 26% O 2p"], [11.8, 50.6, 1, "58% O 2p, 24% C 2p"], [12.6, 52.6, 2, "52% O 2p, 20% H 1s"], [13.0, 45.3, 1, "37% O 2p, 37% C 2p"], [14.3, 33.4, 2, "55% C 2p, 37% H 1s"], [16.1, 34.0, 1, "49% C 2p, 24% O 2p"], [16.4, 38.3, 1, "44% C 2p, 34% O 2p"], [16.9, 39.2, 3, "43% C 2p, 28% O 2p"], [17.2, 37.7, 1, "46% C 2p, 28% O 2p"], [20.5, 43.0, 1, "33% H 1s, 32% C 2s"], [21.2, 43.4, 1, "34% C 2s, 34% H 1s"], [23.8, 44.1, 2, "46% C 2s, 26% H 1s"], [32.8, 69.6, 2, "60% O 2s"], [280.7, 435.5, 4, "99% C 1s", "DFT's"], [523.8, 793.8, 2, "100% O 1s", "DFT's"]], "BEB_cross_section_Å²": {"8 eV": 0.0251, "10 eV": 0.221, "12 eV": 0.409, "15 eV": 0.964, "20 eV": 2.38, "30 eV": 4.79, "50 eV": 6.94, "70 eV": 7.51, "100 eV": 7.44, "200 eV": 6.06, "500 eV": 3.62, "1000 eV": 2.21}, "its_peak": {"eV": 80, "Å²": 7.56}, "BEB_rate_coefficient_for_Maxwellian_electrons_m³_per_s": {"kT = 2 eV": 2.6e-16, "kT = 3 eV": 1.6e-15, "kT = 5 eV": 9.4e-15, "kT = 10 eV": 4.9e-14}, "agreement": "Its first level, at 7.72 eV, is 2% above ωB97M-V's vertical ionisation energy. Its peak is 10% above that on Hartree–Fock's levels, and its rate at kT = 3 eV is 7% above theirs."}, "in_ωB97M-V": {"dipole_moment_D": 1.37, "mean_polarisability_Å³": 5.15}, "atoms_in_ωB97X-D3(BJ)_Å": "C 0.000 0.000 0.000; O 1.262 -0.479 0.079; C 2.272 0.466 -0.237; H -0.759 -0.709 0.302; H -0.151 1.072 0.097; H 2.207 1.335 0.427; H 3.231 -0.031 -0.095; H 2.178 0.796 -1.277", "run_times": ["ωB97X-D3(BJ) relaxations of a neutral species, with its vibrations, and its single points in four functionals and with spin–orbit coupling, and its ions at that structure, its Hartree–Fock orbitals and its dipole in small fields, in PySCF (8 atoms): 223 s on 4 vCPUs (AMD EPYC).", "ωB97X-D3(BJ) single points of a neutral and its cation, with the neutral's Hartree–Fock orbitals and G0W0 levels, in PySCF (8 atoms): 20 s on 4 vCPUs (AMD EPYC)."]}